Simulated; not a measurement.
{"fragment": "Ir(CH2CHCH2)(CO)", "formula": "IrC4H5O", "face": "Ir(111)", "about": "Part of a network of reactions for the thermal atomic layer deposition of Ir on itself. The slab was cut from the crystal at rev-vdW-DF2's lattice (a = 3.859 Å), and is 11.1 Å thick, with its lowest 67% of atoms held. In rev-vdW-DF2's tests of this slab with Cl, CO and an adatom, a finer k-mesh than the energies' moved an energy of adsorption by up to 0.02 eV (1.0%), a wider cell (where the site was the same) by 0.05 eV (2.3%), and more held layers by 0.06 eV (2.9%), where the percentages are of those energies' mean size.", "method": "Plane-wave PAW DFT. rev-vdW-DF2 made the structures and vibrations, from starts that learned potentials proposed, and r²SCAN+rVV10, optB88-vdW and RPBE are single points on those structures. optB88-vdW is close kin to rev-vdW-DF2, so their agreement shows little, and RPBE has no dispersion, so it binds large fragments too weakly. A star marks what is adsorbed. Each fragment is alone in its cell on a clean face, where a film that grows is crowded and rough. Energies are electronic, with no zero-point energy unless they say so. The slab is Ir96, with its lowest 64 atoms held, in a cell of 1.03 nm² by 30 Å, with a dipole correction. Its k-mesh is 2×2 shifted for structures and 3×3 shifted for energies, which are extrapolated from a Gaussian smearing of 0.2 eV. Each energy had a search for lower electronic states. rev-vdW-DF2's also tested for a magnet, and the other methods have spin only where it found one. Free molecules and solids were relaxed in rev-vdW-DF2 too, in cells and meshes of their own, and each method has one cutoff for them and the slab. Atoms count as bonded within 1.22 times the sum of their covalent radii plus 0.1 Å, and hollows of different stacking aren't told apart. Wavenumbers are with the slab held still, so by the reduced mass the stretch of a bond to one of its atoms is too low, by up to about half where that atom is much the lighter.", "search": "The learned potential PET-MAD relaxed 112 starts, which were made by docking it at random sites. It then tried 96 changes to the lowest. Another learned potential relaxed 144 more starts. DFT relaxed 5 of the proposed structures.", "known_errors": ["Against 9 binding energies of H, O and small molecules on Ru, Rh and Ir, derived from measurements, the mean absolute error was 0.33 eV (29% of the mean size) in rev-vdW-DF2, 0.49 (43%) in r²SCAN+rVV10, 0.33 (29%) in optB88-vdW and 0.29 (25%) in RPBE. In rev-vdW-DF2, all of them were too strong. RPBE's error is mostly that of NH₃ and two alkanes, which it binds too weakly or not at all. In rev-vdW-DF2, 7 differences between them of over 0.2 eV (0.61 on average) were 25% off, and 100% had the right sign. So rev-vdW-DF2 missed our pass mark (0.2 eV and 25%, with differences under 50% off and 85% right in sign). Trends between faces are barely tested. No measured case had a halogen, a precursor or a large ligand, or was on Mo or a compound.", "In all 26 whole reactions that were checked against tabulated enthalpies (of metal halides, carbonyls and RuO₄), all four methods put the way from the gaseous precursor to the film too far uphill, by a mean 1.6 to 1.9 eV a molecule (47% to 57% of the mean size). Their spread doesn't show this error, and how it's shared among the steps is unknown.", "A random 75 early fragments were searched again, about three times as hard and from another seed. In rev-vdW-DF2 that found a state over 0.1 eV lower (3% of a mean formation energy) in 6 of them, by at most 0.8 eV. The larger ones among them had had about 50 to 65 starts on PET-MAD, where later ones have 112."], "first_starts_that_became_something_else_on_PET-MAD": {"IrH(CH2CHCH)(CO)*": 1, "Ir(CH2CHCH2)* + CO*": 1}, "formation_energy_eV": {"reaction": "Ir(solid) + 4 CH4(g) + H2O(g) → Ir(CH2CHCH2)(CO)* + 6.5 H2(g)", "rev-vdW-DF2": 3.61, "r²SCAN+rVV10": 3.89, "optB88-vdW": 3.48, "RPBE": 4.77, "range": "1.29 eV, 33% of their mean size (0.41 eV without RPBE)", "signs": "agree"}, "in_rev-vdW-DF2": {"bonded": "Ir to 3 Ir; C to 1 Ir", "bonds_to_the_slab_Å": {"Ir1–Ir(s)": [2.51, 2.65, 2.71], "C10–Ir(s)": [1.97]}, "own_bonds_Å": {"Ir1–C2": 2.16, "Ir1–C5": 2.14, "C2–C5": 1.43, "Ir1–C7": 2.17, "C5–C7": 1.42, "Ir1–C10": 2.07, "C10–O11": 1.18}, "bader_charge_e": 0.06, "bader_charges_e": {"Ir1": 0.32, "C2": -0.12, "C5": -0.06, "C7": -0.11, "C10": 0.81, "O11": -1.09}, "work_function_eV": {"clean": 5.75, "with_it": 4.91}, "d_band_centre_of_the_bonded_atoms_when_clean_eV": -2.13, "largest_move_of_a_slab_atom_Å": 0.21, "wavenumbers_cm-1": "52 53 62 84 102 116 152 234 360 374 391 418 452 487 541 740 758 888 924 931 954 1000 1174 1198 1368 1442 1457 1797 3004 3021 3061 3088 3116", "poses_and_their_eV_above_it_on_the_structures_mesh": [["Ir to 3 Ir; C to 1 Ir", 0.0], ["Ir to 3 Ir; C to 1 Ir", 0.08], ["Ir to 3 Ir; C to 1 Ir (×2)", 0.1]], "structure_Å": "Ir1 0.00 0.00 2.12; C2 1.31 1.20 3.34; H3 2.16 1.70 2.87; H4 0.63 1.87 3.89; C5 1.42 -0.17 3.70; H6 2.31 -0.75 3.44; C7 0.22 -0.81 4.12; H8 0.19 -1.90 4.22; H9 -0.51 -0.27 4.73; C10 -1.90 -0.82 2.17; O11 -2.64 -1.03 3.07; Ir(s) 1.08 -0.87 0.02; Ir(s) -0.35 1.61 0.04; Ir(s) -1.74 -0.84 0.21"}, "run_times": ["a search for a fragment's poses with the learned potential PET-MAD (107 atoms): 1,424 s on 16 vCPUs (AMD EPYC).", "relaxations with a learned potential, and not DFT (107 atoms): 31 s on one shared H100.", "rev-vdW-DF2 relaxation of a slab, 6 runs (96 to 107 atoms): 58 to 616 s each on 16 vCPUs (AMD EPYC).", "rev-vdW-DF2 single point on a slab, with a search for lower electronic states, 3 runs (96 to 107 atoms): 37 to 825 s each on 16 vCPUs (AMD EPYC, Intel Xeon).", "r²SCAN+rVV10 single point on a slab, with a search for lower electronic states, 2 runs (96 to 107 atoms): 276 to 381 s each on 16 vCPUs (AMD EPYC, Intel Xeon).", "optB88-vdW single point on a slab, with a search for lower electronic states, 2 runs (96 to 107 atoms): 70 to 131 s each on 16 vCPUs (AMD EPYC).", "RPBE single point on a slab, with a search for lower electronic states, 2 runs (96 to 107 atoms): 52 to 90 s each on 16 vCPUs (AMD EPYC).", "rev-vdW-DF2 force constants of an adsorbate by finite differences in the DFT code, 2 runs (107 atoms): 1,521 to 1,778 s each on 16 vCPUs (AMD EPYC)."]}